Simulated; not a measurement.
{"formula": "YCuGa2", "space_group": "Cmcm", "property": "relaxed structure and formation energy", "method": {"name": "r²SCAN", "program": "dft", "known_error": "On alloys and other crystals with few anions or none in our tests, it missed measured formation enthalpies by 0.05 eV per atom and volumes by 1.5% on average. Its competing phases and elements may have used one too. Put on one zero, their energies agreed within 0.13 meV per atom in nine of ten, but about one magnetic run in fifty ended in another state."}, "notes": ["A learned potential took the relaxation's first steps, and DFT finished it. No distortion of lower symmetry was looked for, except any that an order of spins or orbitals brings, so the crystal may be unstable against one.", "The hull is built from a list of measured and predicted phases of these elements, in the same method. Most of those were relaxed by a learned potential and then loosely by DFT, which in a few left the potential's cell as it was.", "In our tests the cohesive energies of 22 transition metals missed by 0.4 eV per atom on average, and a compound carries its elements' errors in proportion.", "The states at the Fermi level are averaged over about 0.1 eV.", "A label such as Ga1 counts that element's sites, in the structure's order.", "The formation energy is relative to hcp Y (ferromagnetic in r²SCAN, unlike the real metal; the moments lower it by about 40 meV per atom), fcc Cu and α-Ga."], "caution": "Some of these results are doubtful; see the notes after them.", "values": {"formation_energy_eV_per_atom": -0.598, "energy_above_hull_meV_per_atom": 0, "cohesive_energy_eV_per_atom": 4.02, "band_gap_eV": 0.0, "states_at_fermi_level_per_eV_per_atom": 0.43, "unenhanced_sommerfeld_coefficient_mJ_per_K2_per_mol_of_atoms": 1.01, "density_g_per_cm3": 6.64, "volume_Å3_per_atom": 18.26, "magnetic_order": "none", "dimensions_of_bonding": 3, "is_polar": false, "nearest_neighbours_Å": {"Cu–Ga": 2.36, "Y–Cu": 3.09}, "neighbours": {"Y": "4 Cu at 3.09 Å and 10 Ga (4 at 3.14, 2 at 3.22 and 4 at 3.25 Å)", "Cu": "5 Ga (1 at 2.36, 2 at 2.46 and 2 at 2.47 Å) and 4 Y at 3.09 Å", "Ga1": "1 Cu at 2.36 Å, 2 Ga at 2.43 Å and 6 Y (4 at 3.14 and 2 at 3.25 Å)", "Ga2": "4 Cu (2 at 2.46 and 2 at 2.47 Å), 4 Ga at 2.88 Å and 4 Y (2 at 3.22 and 2 at 3.25 Å) [distorted cuboctahedron]"}, "lowest_mixture_of_other_formulas": [{"formula": "YGa2", "space_group": "P6/mmm", "share_of_atoms": 0.5, "formation_energy_eV_per_atom": -0.773, "structure_is_from": "the Materials Project"}, {"formula": "YCu3Ga2", "space_group": "Cmmm", "share_of_atoms": 0.5, "formation_energy_eV_per_atom": -0.417, "structure_is_by_analogy": true}], "energy_above_that_mixture_meV_per_atom": -3}, "structure": {"cell": {"a": 4.044, "b": 17.613, "c": 4.101}, "sites": [["Y", "4c", 0, 0.1074, 0.25], ["Cu", "4c", 0, 0.3291, 0.25], ["Ga", "4c", 0, 0.4631, 0.25], ["Ga", "4c", 0, 0.7495, 0.25]], "relaxed_in": "r²SCAN", "before_relaxation": {"source": "a guess, made by putting other elements into another crystal's structure, and relaxing or resizing it with learned potentials", "space_group": "Cmcm", "cell": {"a": 4.02, "b": 17.622, "c": 4.105}, "sites": [["Y", "4c", 0, 0.1085, 0.25], ["Cu", "4c", 0, 0.3285, 0.25], ["Ga", "4c", 0, 0.4627, 0.25], ["Ga", "4c", 0, 0.7487, 0.25]]}}, "notes_on_the_results": {"notes": ["Learned potentials relaxed some other structures of this formula and put them higher, and DFT didn't calculate them, so one may still be lower. The nearest is in space group Cmmm, and is estimated to lie about 10 meV per atom higher.", "The relaxed crystal is itself among the listed phases, one built by analogy with a form of CeCuGa₂.", "No lower state came from starting with parallel or opposed spins."]}, "run_times": {"relaxation_and_ground_state": ["The learned potential PET-MAD, first guess at the structure, which DFT may not use (8 atoms): 14 s on 4 vCPUs (AMD EPYC).", "r²SCAN single point, 9 runs (8 atoms): from 12 s (240 k-points, light settings) to 28 s (576 k-points) on 4 vCPUs (AMD EPYC), summing to 2.8 min.", "r²SCAN single point, 4 runs (16 atoms, spin-polarised, light settings): from 17 s (120 k-points) to 30 s (144 k-points) on 16 vCPUs (AMD EPYC), summing to 86 s.", "r²SCAN relaxation, 2 runs (8 atoms): 14 s (270 k-points, 6 steps) and 19 s (576 k-points, 5 steps) on 16 vCPUs (AMD EPYC).", "r²SCAN single point with band energies (8 atoms, 320 k-points, bands at 254 k-points): 15 s on 16 vCPUs (AMD EPYC).", "Together these used 48 vCPU-minutes."]}}